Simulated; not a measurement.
{"formula": "Ba3PbZr2O9", "space_group": "P-3m1", "property": "refractive index and optical absorption", "method": {"name": "r²SCAN by independent particles, moved to HSE06's gap, without excitons, local fields, phonons or spin–orbit coupling", "program": "dft", "known_error": "In our tests on 54 crystals with direct gaps over 1.2 eV, it missed the refractive index measured below the gap by 3% on average, while Abbe numbers were about a quarter too high, and absorption near the edge was often only half the measured."}, "notes": ["If p, d or f levels of Pb form a band edge, spin–orbit coupling mixes them, which can brighten a weak or forbidden transition, though not one that parity forbids.", "Coordinates of k are in the reciprocal axes of the conventional cell.", "The remaining notes are on the crystal's structure and ground state.", "The gap in r²SCAN is typically 20 to 30% too narrow, by our tests."], "values": {"refractive_index_at_long_wavelengths": 2.06, "electronic_permittivity": 4.22, "refractive_index_at_589_nm": 2.1, "birefringence_at_long_wavelengths": 0.001, "birefringence_at_589_nm": 0.002, "abbe_number": 32, "onset_of_direct_absorption_at_1_per_μm_eV": 4.88, "onset_above_band_gap_eV": 0.48, "onset_of_direct_absorption_at_10_per_μm_eV": 5.03, "direct_absorption_at_589_nm_per_μm": 0, "efficiency_of_an_ideal_solar_cell_0.5_μm_thick_by_direct_absorption_percent": 0.0}, "structure": {"cell": {"a": 5.98, "c": 7.326}, "sites": [["Ba", "1a", 0, 0, 0], ["Ba", "2d", "1/3", "2/3", 0.3355], ["Pb", "1b", 0, 0, 0.5], ["Zr", "2d", "1/3", "2/3", 0.8367], ["O", "3e", 0.5, 0, 0], ["O", "6i", 0.1695, 0.8305, 0.6709]], "relaxed_in": "r²SCAN", "starting_structure": "a calculated one from the Alexandria database"}, "ground_state": {"method": "r²SCAN", "program": "dft", "energy_above_hull_meV_per_atom": 0, "magnetic_order": "none"}, "notes_on_the_results": {"notes": ["Every transition is moved up by 1.06 eV, which makes the least direct gap 4.66 eV, as in HSE06. The band gap in HSE06 is 4.40 eV, and without phonons nothing is absorbed between the two.", "The transition across r²SCAN's least direct gap, at a point near k = (0.38, 0.25, 0), is weak: its Kane energy 2|p|²/m is 0.03 eV, as a mean over polarisations (0.02 across c and 0.06 along c). The first transition at that point whose mean Kane energy is 1 eV or more lies 1.31 eV higher.", "The polarisations' onsets lie close together: their spread, from where one reaches 1 per μm to where all do, is 0.06 eV.", "Up to 12 eV, the mean ε₂, smoothed by 0.1 eV, has 5 peaks, of which the lowest in energy and the most prominent are 3.6 at 5.3 eV, 6.5 at 7.5 eV, 5.9 at 8.2 eV and 5.6 at 10.6 eV.", "The onsets share the error of HSE06's gap. In our tests on crystals other than halides to which it gave 4 to 6 eV, HSE06 missed 14 measured band gaps by 0.4 eV on average, nearly always too narrow, and 28 edges of absorption by as much, either way."]}, "run_times": {"this_property": ["HSE06 single point with band energies (15 atoms, 36 k-points, bands at 5 k-points): 38 s on 16 vCPUs (Intel Xeon).", "r²SCAN single point with independent-particle optics (15 atoms, 100 k-points, 134 bands, k·p interpolation between the k-points): 35 s on 4 vCPUs (Intel Xeon).", "r²SCAN single point with independent-particle optics (15 atoms, 100 k-points, 1 k-point for the optics, 53 empty bands): 12 s on 4 vCPUs (Intel Xeon).", "Together these used 13 vCPU-minutes."]}}